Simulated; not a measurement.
{"formula": "FeSbSe", "space_group": "P2_1/c", "property": "core-level shift in X-ray photoemission", "of": {"line": "Sb 3d", "reference": "antimony, in space group 166"}, "method": {"name": "r²SCAN without spin–orbit coupling, with a core electron taken out of one atom in a supercell of 48 atoms, and the valence electrons relaxed (ΔSCF). Our own script subtracts the reference crystal's result", "program": "VASP 6.6.1, with our DFT code and pydefect 0.10.1 for a charged supercell's images", "known_error": "In our tests on 31 lines of mostly covalent crystals with a gap and no oxygen or halogen, it missed the measured shifts by 0.3 eV on average, usually too high, and by about 0.9 in diamond, AlN and ZnS, while in ionic oxides most shifts were about 1 eV too high."}, "notes": ["The hole leaves the supercell charged. The screening part includes a correction of +0.09 eV for its periodic images, with the electrons' permittivity of 23.0 to 24.2 that our DFT code gives in r²SCAN.", "Counted from the valence band's top, as the known error's measurements of such crystals are too, a shift tells as much of that top as of the atom's charge. Counted from the Fermi level, as most spectra are, the line would lie higher by up to that top's real distance from the conduction band. The top is r²SCAN's, whose error differs between kinds of state, so a small shift between two crystals with unlike tops may be the functional's.", "If the valence band's top is mainly of the p states of Sb, spin–orbit coupling would raise it, and the shift with it, by tenths of an eV.", "A positive shift is a higher binding energy than the reference's. The initial-state part is from the level's depth in the ground state, and the screening part is positive where the hole is screened less well than in the reference. Satellites, vibrations and surfaces are left out.", "The level's depth is from the crystal's own cell, and the screening part from two runs of the supercell with the same settings, with the hole and without. There the hole's atom is a species of its own, and the others may have softer PAW files.", "The reference was calculated at its measured structure."], "caution": "The crystal's structure or ground state is in some doubt; see the notes after the results.", "structure": {"cell": {"a": 6.205, "b": 6.099, "c": 6.211, "beta": 113.35}, "sites": [["Fe", "4e", 0.2096, 0.0089, 0.202], ["Sb", "4e", 0.3569, 0.638, 0.1248], ["Se", "4e", 0.1461, 0.1376, 0.8278]], "relaxed_in": "r²SCAN", "starting_structure": "a calculated one from the Materials Project"}, "values": {"binding_energy_from_the_valence_band_top_eV": 527.57, "binding_energy_shift_eV": -0.63, "initial_state_part_eV": -0.83, "screening_part_eV": 0.2, "counted_from": "the valence band's top", "reference_counted_from": "the Fermi level"}, "ground_state": {"method": "r²SCAN", "program": "our DFT code", "energy_above_hull_meV_per_atom": 137, "magnetic_order": "none"}, "notes_on_the_results": {"notes": ["The remaining notes are on the crystal's structure and ground state.", "Without spin–orbit coupling, a narrow gap in r²SCAN of a compound of Sb, Te, Hg or Tl can be too wide as well as too narrow."]}, "run_times": {"this_property": ["Our DFT code, r²SCAN DFPT permittivity and Born charges with their ground state (12 atoms, 150 k-points, further k-points of its own for the field's response): 59 s on 16 vCPUs (AMD EPYC).", "pydefect, image-charge correction: 2 s on 4 vCPUs (AMD EPYC).", "Its runs, timed or not, include those on its reference."]}}